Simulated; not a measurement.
{"formula": "MgFeO(PO4)", "space_group": "Cc", "property": "band gap and magnetic moments under pressure", "method": {"name": "r²SCAN+U (U = 2.5 eV on Fe), from cells of slightly less and more volume with the shape and atoms relaxed, at 0 K", "program": "dft", "known_error": "In our tests of r²SCAN on nine mostly stiff crystals without moments, the gap's dE/d ln V was on average 1.0 eV from the measured one and its dE/dP 7 meV per GPa, though a soft crystal's error per GPa can be many times that, and those tests say nothing of a magnet's slopes."}, "notes": ["The remaining notes are on the crystal's structure and ground state.", "In our tests on oxides, the gap in r²SCAN with a U missed measured ones by 0.5 eV on average, and was about as often too wide as too narrow.", "r²SCAN+U can choose the wrong magnetic order, or give one to a crystal that really has none."], "structure": {"cell": {"a": 6.859, "b": 8.124, "c": 6.893, "beta": 113.28}, "sites": [["Mg", "4a", 0, 0.1796, 0], ["Fe", "4a", 0.0698, 0.4864, 0.8047], ["P", "4a", 0.0883, 0.1493, 0.5615], ["O", "4a", 0.0236, 0.2422, 0.7218], ["O", "4a", 0.0738, 0.411, 0.0643], ["O", "4a", 0.1851, 0.2727, 0.4552], ["O", "4a", 0.2375, 0.0049, 0.672], ["O", "4a", 0.3972, 0.4419, 0.8966]], "relaxed_in": "r²SCAN+U (U = 2.5 eV on Fe)", "starting_structure": "a calculated one from the Alexandria database"}, "values": {"gap_slope_with_pressure_meV_per_GPa": -9.8, "gap_slope_with_log_volume_eV": 1.16, "least_direct_gap_slope_with_log_volume_eV": 1.28, "log_moment_slope_with_log_volume": 0.06, "hydrostatic_bulk_modulus_GPa": 118}, "ground_state": {"method": "r²SCAN+U", "program": "dft", "energy_above_hull_meV_per_atom": 67, "band_gap_eV": 2.52, "magnetic_order": "antiferromagnetic"}, "notes_on_the_results": {"notes": ["With 2% less and more volume (steps of 0.02 in ln V), and the shape and atoms relaxed, in the same magnetic order, the pressure changes by +2.43 and −2.27 GPa, which is a bulk modulus of 118 GPa. Each 1% of volume changes a by 0.50%, b by 0.17% and c by 0.38%, and the angles too.", "The r²SCAN+U gap changes by −26 meV when squeezed and by +20 meV when stretched, so dE/d ln V is 1.16 eV and dE/dP is −9.8 meV per GPa.", "The least direct gap changes by −29 meV when squeezed and by +22 meV when stretched, so its dE/d ln V is 1.28 eV and its dE/dP is −10.9 meV per GPa.", "The integral of the spin density's size, which is 0.58 μB per atom, changes by −0.12% when squeezed and by +0.12% when stretched, so d ln m/d ln V is 0.06."]}, "run_times": {"this_property": ["r²SCAN+U relaxation in a fixed cell, 7 runs (32 atoms, 120 k-points, spin-polarised): from 66 s (2 steps) to 3.8 min (5 steps) on 16 vCPUs (Intel Xeon), summing to 17 min.", "r²SCAN+U single point with band energies, 3 runs (32 atoms, 120 k-points, spin-polarised): from 61 s (bands at 41 k-points) to 78 s (bands at 58 k-points) on 16 vCPUs (Intel Xeon), summing to 3.6 min.", "Together these used 5.5 vCPU-hours."]}}